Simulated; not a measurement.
{"reaction": "Te(iPr)2 + H2O → Te(iPr)(OH) + C3H8", "what": "Exchange of iPr in diisopropyltellurium with H2O, in the gas", "ligands": {"iPr": "isopropyl", "OH": "hydroxo"}, "about": "Each species is calculated as one uncharged molecule in vacuum, in its lowest form found, whatever its form in a real solid, liquid or vapour. Molecules are chosen to fill series, and some have never been made.", "series": ["Exchange of X in TeX2 with H2O, in the gas", "Exchange of iPr in Te(iPr)2 with a co-reactant, in the gas"], "method": {"program": "The DFT code, in Gaussian basis sets, with all electrons and scalar relativity (X2C).", "structures": "Shapes, conformers and spins were searched with the learned potential OrbMol-v2. The lowest few of each spin were then relaxed in PBE0-D3(BJ), which also gave the harmonic vibrations. That used x2c-TZVPPall on C and H, and the energies' basis on other atoms.", "energies": "Single points on those structures, each with a search for lower electronic states, in x2c-TZVPPall (quadruple zeta from K on) with added diffuse functions, and with no counterpoise correction. Open shells are unrestricted, and so is a singlet where that lowers it. Each species has the spin that is lowest in ωB97M-V, which is the main method. ωB97M(2) is a double hybrid.", "CCSD(T)": "On restricted Hartree–Fock orbitals, in x2c-TZVPPall, plus MP2's change on going to x2c-QZVPPall with added diffuse functions. Hf to Hg instead have cc-pwCVTZ-PP and cc-pwCVQZ-PP, with core potentials. The valence is correlated, with any shells just under it, and the rest is frozen. It isn't extrapolated to a complete basis.", "thermal_terms": "An ideal gas at 1 bar, of rigid rotors with PBE0-D3(BJ)'s unscaled harmonic vibrations. The entropy of modes under about 100 cm⁻¹ is damped by Grimme's formula. Only one conformer counts, so entropies and free energies of floppy molecules are rough. All the methods share these terms, and the spin–orbit shift.", "charges_and_bond_orders": "Intrinsic charges and spin populations come from the DFT code's own form of intrinsic atomic orbitals, and bond orders are Wiberg–Mayer indices in similar orbitals.", "spin_orbit_coupling": "Its shift is that of self-consistent two-component PBE0, in a triple-zeta basis with spin–orbit core potentials on heavy atoms. A light degenerate radical has its first-order lowering instead, and a free F, Cl or Br atom has its hydride's shift plus that lowering (an atom's from the DFT code's built-in PBE atom)."}, "check_against_measurements": "This reaction counts as unchecked, as the check had too few cases like it. On 30 measured exchange enthalpies (nearly all the mean, per ligand, of replacing all of a centre's halides, methyls or hydrides with HF or water), ωB97M-V is off by a mean of 5 kJ/mol (11%), and passes the marks that were set beforehand.", "check_of_the_search": "Of 139 random reactions that were searched again, with 2.5 times the effort and other random starts, 0 of 263 species and 2 of 32 saddles came out over 4 kJ/mol lower. The largest fall in a barrier was 41 kJ/mol (13%). The reaction enthalpies moved by a mean of 0.1 kJ/mol (0.04%). That leaves out 1 whose repeat hadn't ended.", "products_less_reactants": {"enthalpy_at_298_K_kJ_per_mol": {"ωB97M-V": 23.4, "PBE0-D3(BJ)": 28.3, "r²SCAN-D4": 19.8, "ωB97M(2)": 26.0, "CCSD(T)": 33.5}, "agreement": "The 5 values agree on its sign. They span 14 kJ/mol, or 59% of ωB97M-V's.", "its_parts_kJ_per_mol": {"ωB97M-V electronic energy": 23.4, "spin–orbit shift": -1.1, "PBE0-D3(BJ) zero-point energy": 4.6, "heating to 298 K": -3.6}, "PBE0-D3(BJ)_entropy_at_298_K_J_per_mol_K": 29, "ωB97M-V_Gibbs_energy_at_1_bar_kJ_per_mol": {"298 K": 15, "500 K": 8, "700 K": 2}, "D3(BJ)_dispersion's_part_of_PBE0's_value_kJ_per_mol": 10.7}, "barrier": {"path": "One step, in the reactant's spin, in which one molecule of the co-reactant binds to the centre, and passes a hydrogen to the leaving ligand's donor atom. No other mechanism was searched, and one may be faster. Any complex of the two reactants isn't calculated here. Where a Lewis acid meets a base such as NH3 or H2O, the barrier from their complex can be higher by 100 kJ/mol or more.", "search": "It's the lowest found in 24 tries with the learned potential OrbMol-v2, refined in PBE0-D3(BJ). It was followed downhill to both sides in PBE0-D3(BJ) too.", "check_against_measurements": "This kind of step is unchecked, as the check had no such case. A check on 9 measured activation energies (of β-hydride elimination from alkyls of B, Al and Ga, and of the decay of SiH4, Si2H6 and GeH4) missed its marks, as only 5 gave a saddle in PBE0. With ωB97M-V added for such saddles, 9 of the same cases give one, and ωB97M-V is off by a mean of 10 kJ/mol (6.3%), and most on Si2H6, whose saddle lies under its products. Its changes between like molecules are 83% off, and too few are clear for a verdict.", "from_the_separate_reactants_to_the_saddle_without_tunnelling": {"enthalpy_at_298_K_kJ_per_mol": {"ωB97M-V": 244.3, "PBE0-D3(BJ)": 229.6, "r²SCAN-D4": 215.5, "ωB97M(2)": 249.3, "CCSD(T)": 251.8}, "agreement": "The 5 values agree on its sign. They span 36 kJ/mol, or 15% of ωB97M-V's.", "its_parts_kJ_per_mol": {"ωB97M-V electronic energy": 258.9, "spin–orbit shift": -2.5, "PBE0-D3(BJ) zero-point energy": -7.9, "heating to 298 K": -4.1}, "PBE0-D3(BJ)_entropy_at_298_K_J_per_mol_K": -143, "ωB97M-V_Gibbs_energy_at_1_bar_kJ_per_mol": {"298 K": 287, "500 K": 317, "700 K": 346}, "D3(BJ)_dispersion's_part_of_PBE0's_value_kJ_per_mol": -4.8}, "saddle_in_PBE0-D3(BJ)": {"imaginary_wavenumber_cm⁻¹": 1517, "breaking": [{"bond": "O–H", "length_Å": 1.168, "order": 0.45}, {"bond": "Te–C", "length_Å": 2.667, "order": 0.39}], "forming": [{"bond": "C–H", "length_Å": 1.477, "order": 0.33}, {"bond": "Te–O", "length_Å": 2.22, "order": 0.4}], "moving_hydrogen's_intrinsic_charge_e": 0.31, "centre's_intrinsic_charge_e": 0.46, "atoms_Å": "Te 0.000 0.000 0.000; C 1.460 -1.747 -2.105; C 0.054 -1.426 -1.647; C -0.773 -0.763 -2.734; H 1.436 -2.447 -2.948; H 1.975 -0.842 -2.437; H 2.051 -2.194 -1.307; H -0.452 -2.329 -1.301; H -0.335 0.192 -3.039; H -0.807 -1.398 -3.626; H -1.803 -0.580 -2.419; C 0.559 2.001 2.270; C 0.567 0.517 2.554; C -0.612 0.084 3.404; H 1.448 2.320 1.724; H 0.510 2.576 3.203; H -0.316 2.297 1.679; H 1.510 0.280 3.069; H -0.633 0.620 4.361; H -0.590 -0.985 3.631; H -1.557 0.291 2.895; O 1.110 -1.595 1.074; H 0.945 -0.695 1.800; H 0.513 -2.315 1.305"}}, "rates": {"method": "Transition-state theory for this one path, with no tunnelling or recrossing, for a free precursor molecule in 100 Pa of the co-reactant. It's capped where the step or its reverse would outrun the collisions of hard spheres 5 Å across. Where the two bind by over about 90 kJ/mol, most of the precursor can be held as their complex, and reacts more slowly than this. It's the forward rate alone, in the high-pressure limit, so a small molecule at a reactor's pressure can be far slower, and a surface far faster. The rates aren't checked against measurements, and an error of 10 kJ/mol changes one 8-fold at 300 °C. The methods share their entropies, whose error can be tenfold too, and isn't in the spread.", "200 °C": {"log10_of_the_rate_per_s": {"ωB97M-V": -24.5, "PBE0-D3(BJ)": -22.9, "r²SCAN-D4": -21.4, "ωB97M(2)": -25.1, "CCSD(T)": -25.4}, "spread_across_methods_in_powers_of_ten": 4.0, "in_ωB97M-V": {"set_by": "the saddle", "ΔH_kJ_per_mol": 245, "log10_of_the_prefactor_of_exp(−ΔH/RT)_per_s": 2.5}}, "300 °C": {"log10_of_the_rate_per_s": {"ωB97M-V": -19.8, "PBE0-D3(BJ)": -18.4, "r²SCAN-D4": -17.1, "ωB97M(2)": -20.2, "CCSD(T)": -20.4}, "spread_across_methods_in_powers_of_ten": 3.3, "in_ωB97M-V": {"set_by": "the saddle", "ΔH_kJ_per_mol": 246, "log10_of_the_prefactor_of_exp(−ΔH/RT)_per_s": 2.6}}, "400 °C": {"log10_of_the_rate_per_s": {"ωB97M-V": -16.4, "PBE0-D3(BJ)": -15.3, "r²SCAN-D4": -14.2, "ωB97M(2)": -16.8, "CCSD(T)": -17.0}, "spread_across_methods_in_powers_of_ten": 2.8, "in_ωB97M-V": {"set_by": "the saddle", "ΔH_kJ_per_mol": 247, "log10_of_the_prefactor_of_exp(−ΔH/RT)_per_s": 2.7}}}, "species": [{"species": "Te(iPr)2", "name": "diisopropyltellurium", "formula": "C6H14Te", "spin": "singlet", "starts_relaxed": {"by the learned potential": 32, "by DFT, until clearly higher": 3}, "in_PBE0-D3(BJ)": {"bonds_to_the_centre": [{"ligand": "iPr", "count": 2, "distances_Å": {"Te–C": 2.166}, "bond_order": 0.94, "relaxed_force_constant_N_per_m": 192, "ligand's_intrinsic_charge_e": -0.1}], "angles_degrees": {"C–Te–C": [97]}, "centre's_charge_e": {"intrinsic": 0.2, "Bader": 0.34}, "dipole_moment_D": 1.64, "highest_filled_level_eV": -5.6, "orbital_gap_eV": 5.2, "zero_point_energy_kJ_per_mol": 491.5, "entropy_at_298_K_J_per_mol_K": 419, "strongest_harmonic_infrared_bands_[cm⁻¹,km/mol]": [[1175, 57], [1224, 58], [3030, 156], [3103, 72], [3127, 73]], "atoms_Å": "Te 0.000 0.000 0.000; C -1.734 -1.305 -2.172; C -0.291 -0.907 -1.945; C 0.207 0.071 -2.991; H -2.087 -2.022 -1.430; H -2.388 -0.432 -2.134; H -1.844 -1.769 -3.158; H 0.348 -1.792 -1.942; H 1.254 0.337 -2.836; H 0.116 -0.370 -3.989; H -0.382 0.991 -2.982; C -0.713 -1.226 2.643; C -0.816 -1.621 1.182; C -0.122 -2.935 0.892; H 0.331 -1.109 2.946; H -1.234 -0.290 2.851; H -1.154 -2.004 3.273; H -1.867 -1.679 0.896; H -0.211 -3.228 -0.155; H 0.941 -2.875 1.135; H -0.565 -3.734 1.497"}}, {"species": "H2O", "name": "water", "formula": "H2O", "smiles": "O", "spin": "singlet"}, {"species": "Te(iPr)(OH)", "name": "hydroxo(isopropyl)tellurium", "formula": "C3H8OTe", "spin": "singlet", "starts_relaxed": {"by the learned potential": 32, "by DFT, until clearly higher": 3}, "in_PBE0-D3(BJ)": {"bonds_to_the_centre": [{"ligand": "iPr", "count": 1, "distances_Å": {"Te–C": 2.157}, "bond_order": 0.92, "relaxed_force_constant_N_per_m": 190, "ligand's_intrinsic_charge_e": -0.1}, {"ligand": "OH", "count": 1, "distances_Å": {"Te–O": 1.971}, "bond_order": 0.82, "relaxed_force_constant_N_per_m": 316, "ligand's_intrinsic_charge_e": -0.43}], "angles_degrees": {"C–Te–O": [96]}, "centre's_charge_e": {"intrinsic": 0.53, "Bader": 0.72}, "dipole_moment_D": 2.05, "highest_filled_level_eV": -5.92, "orbital_gap_eV": 4.5, "zero_point_energy_kJ_per_mol": 281.2, "entropy_at_298_K_J_per_mol_K": 368, "strongest_harmonic_infrared_bands_[cm⁻¹,km/mol]": [[347, 70], [610, 69], [1007, 46], [3031, 61], [3887, 99]], "atoms_Å": "Te 0.000 0.000 0.000; C 0.105 2.922 0.837; C -0.936 1.881 0.491; C -1.804 2.273 -0.689; H -0.384 3.844 1.171; H 0.721 3.160 -0.033; H 0.765 2.581 1.635; H -1.564 1.668 1.359; H -2.560 1.519 -0.917; H -2.326 3.209 -0.472; H -1.201 2.438 -1.587; O 1.101 -0.123 1.630; H 0.613 -0.634 2.279"}}, {"species": "C3H8", "name": "propane", "formula": "C3H8", "smiles": "CCC", "spin": "singlet"}], "run_times": ["search over shapes, conformers and spins, with the learned potential OrbMol-v2, 4 runs (3 to 21 atoms): 13 to 123 s each on 4 vCPUs (AMD EPYC).", "PBE0-D3(BJ) relaxations and vibrations, in the DFT code (21 atoms): 241 s on 8 vCPUs (AMD EPYC).", "single points in four functionals, with PBE0's charges and bond orders, in the DFT code, 2 runs (21 to 24 atoms): 132 to 305 s each on 8 vCPUs (AMD EPYC).", "PBE0-D3(BJ) relaxations and vibrations, in the DFT code, 3 runs (3 to 13 atoms): 7 to 259 s each on 4 vCPUs (AMD EPYC).", "single points in four functionals, with PBE0's charges and bond orders, in the DFT code, 3 runs (3 to 13 atoms): 13 to 208 s each on 4 vCPUs (AMD EPYC).", "PBE0 single points without and with spin–orbit coupling, in the DFT code, 2 runs (21 to 24 atoms): 13 to 26 s each on 8 vCPUs (AMD EPYC).", "CCSD(T) in a triple-zeta basis, and MP2 in a quadruple-zeta one, in the DFT code, 2 runs (21 to 24 atoms): 268 to 487 s each on 32 vCPUs (AMD EPYC).", "PBE0 single points without and with spin–orbit coupling, in the DFT code, 3 runs (3 to 13 atoms): 3 to 15 s each on 4 vCPUs (AMD EPYC).", "CCSD(T) in a triple-zeta basis, and MP2 in a quadruple-zeta one, in the DFT code (3 atoms): 3 s on 4 vCPUs (AMD EPYC).", "CCSD(T) in a triple-zeta basis, and MP2 in a quadruple-zeta one, in the DFT code (13 atoms): 69 s on 16 vCPUs (AMD EPYC).", "CCSD(T) in a triple-zeta basis, and MP2 in a quadruple-zeta one, in the DFT code (11 atoms): 12 s on 8 vCPUs (AMD EPYC).", "search for the saddle point, with the learned potential OrbMol-v2 (24 atoms): 452 s on 4 vCPUs (AMD EPYC).", "PBE0-D3(BJ) saddle search and vibrations, in the DFT code (24 atoms): 493 s on 8 vCPUs (AMD EPYC)."]}